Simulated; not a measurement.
{"fragment": "Si(CH3)2", "formula": "SiC2H6", "face": "θ-CuAl₂(101)", "about": "Part of a network of reactions for the thermal atomic layer deposition of CuAl2 on itself. The slab was cut from the crystal at rev-vdW-DF2's lattice (a = 6.044, c = 4.870 Å), and is 6.3 Å thick, with its lowest 42% of atoms held and Al and Cu outermost. In rev-vdW-DF2 its surface energy is 20% above that of the lowest face that was tried, (001), at chemical potentials midway between those of the film's equilibria with its two neighbouring solids. In rev-vdW-DF2's tests of this slab with Cl, CO and an adatom, a finer k-mesh than the energies' moved an energy of adsorption by up to 0.03 eV (2.5%), a wider cell (where the site was the same) by 0.01 eV (1.1%), and more held layers by 0.11 eV (10.4%), where the percentages are of those energies' mean size. By rev-vdW-DF2's static energies this ending would take up more Al even at the film's Al-poor limit, so a lone fragment here binds to a face that would probably be partly covered. The film is taken to be this form of the crystal, though it may grow in another, or be amorphous.", "method": "Plane-wave PAW DFT. rev-vdW-DF2 made the structures and vibrations, from starts that learned potentials proposed, and r²SCAN+rVV10, optB88-vdW and RPBE are single points on those structures. optB88-vdW is close kin to rev-vdW-DF2, so their agreement shows little, and RPBE has no dispersion, so it binds large fragments too weakly. A star marks what is adsorbed. Each fragment is alone in its cell on a clean face, where a film that grows is crowded and rough. Energies are electronic, with no zero-point energy unless they say so. The slab is Al48Cu24, with its lowest 30 atoms held, in a cell of 1.41 nm² by 22.5 Å, with a dipole correction. Its k-mesh is 2×2 shifted for structures and 3×3 shifted for energies, which are extrapolated from a Gaussian smearing of 0.2 eV. Each energy had a search for lower electronic states. rev-vdW-DF2's also tested for a magnet, and the other methods have spin only where it found one. Free molecules and solids were relaxed in rev-vdW-DF2 too, in cells and meshes of their own, and each method has one cutoff for them and the slab. Atoms count as bonded within 1.22 times the sum of their covalent radii plus 0.1 Å, and hollows of different stacking aren't told apart. Wavenumbers are with the slab held still, so by the reduced mass the stretch of a bond to one of its atoms is too low, by up to about half where that atom is much the lighter.", "search": "The learned potential PET-MAD relaxed 112 starts, which were made by docking it at random sites. It then tried 64 changes to the lowest. Another learned potential relaxed 144 more starts. DFT relaxed 4 of the proposed structures.", "known_errors": ["Against 9 binding energies of H, O and small molecules on Ru, Rh and Ir, derived from measurements, the mean absolute error was 0.33 eV (29% of the mean size) in rev-vdW-DF2, 0.49 (43%) in r²SCAN+rVV10, 0.33 (29%) in optB88-vdW and 0.29 (25%) in RPBE. In rev-vdW-DF2, all of them were too strong. RPBE's error is mostly that of NH₃ and two alkanes, which it binds too weakly or not at all. In rev-vdW-DF2, 7 differences between them of over 0.2 eV (0.61 on average) were 25% off, and 100% had the right sign. So rev-vdW-DF2 missed our pass mark (0.2 eV and 25%, with differences under 50% off and 85% right in sign). Trends between faces are barely tested. No measured case had a halogen, a precursor or a large ligand, or was on Mo or a compound.", "A random 75 early fragments were searched again, about three times as hard and from another seed. In rev-vdW-DF2 that found a state over 0.1 eV lower (3% of a mean formation energy) in 6 of them, by at most 0.8 eV. The larger ones among them had had about 50 to 65 starts on PET-MAD, where later ones have 112."], "formation_energy_eV": {"reaction": "2 CH4(g) + SiH4(g) → Si(CH3)2* + 3 H2(g)", "rev-vdW-DF2": 0.26, "r²SCAN+rVV10": 0.17, "optB88-vdW": 0.27, "RPBE": 0.98, "range": "0.81 eV, 193% of their mean size (0.10 eV without RPBE)", "signs": "agree"}, "in_rev-vdW-DF2": {"bonded": "Si to 1 Al and 1 Cu", "bonds_to_the_slab_Å": {"Si5–Cu(s)": [2.29], "Si5–Al(s)": [2.51]}, "own_bonds_Å": {"C1–H2": 1.1, "C1–H3": 1.1, "C1–H4": 1.1, "C1–Si5": 1.89, "Si5–C6": 1.89, "C6–H7": 1.1, "C6–H8": 1.1, "C6–H9": 1.1}, "bader_charge_e": -0.22, "bader_charges_e": {"C1": -0.72, "H2": 0.02, "H3": 0.02, "H4": 0.01, "Si5": 1.12, "C6": -0.71, "H7": 0.02, "H8": 0.01, "H9": 0.02}, "work_function_eV": {"clean": 4.6, "with_it": 4.26}, "d_band_centre_of_the_bonded_atoms_when_clean_eV": -3.3, "largest_move_of_a_slab_atom_Å": 0.1, "wavenumbers_cm-1": "43 77 83 121 138 146 168 190 277 639 670 698 723 736 839 1220 1231 1388 1389 1397 1403 2921 2926 2994 2997 3011 3012", "poses_and_their_eV_above_it_on_the_structures_mesh": [["Si to 1 Al and 1 Cu", 0.0], ["Si to 1 Al and 1 Cu", 0.06], ["Si to 1 Al and 1 Cu", 0.19]], "structure_Å": "C1 0.00 0.00 2.84; H2 -0.53 0.55 3.64; H3 0.70 -0.71 3.32; H4 0.59 0.72 2.26; Si5 -1.24 -0.94 1.78; C6 -2.33 -1.99 2.90; H7 -1.72 -2.73 3.44; H8 -3.10 -2.53 2.32; H9 -2.84 -1.36 3.64; Cu(s) -0.78 -1.73 -0.33; Al(s) -2.33 0.41 -0.05"}, "run_times": ["a search for a fragment's poses with the learned potential PET-MAD (81 atoms): 337 s on 16 vCPUs (AMD EPYC).", "relaxations with a learned potential, and not DFT (81 atoms): 10 s on one shared H100.", "rev-vdW-DF2 relaxation of a slab, 5 runs (72 to 81 atoms): 53 to 203 s each on 16 vCPUs (AMD EPYC, Intel Xeon).", "rev-vdW-DF2 single point on a slab, with a search for lower electronic states, 3 runs (72 to 81 atoms): 18 to 491 s each on 16 vCPUs (AMD EPYC, Intel Xeon).", "r²SCAN+rVV10 single point on a slab, with a search for lower electronic states, 2 runs (72 to 81 atoms): 152 to 403 s each on 16 vCPUs (Intel Xeon).", "optB88-vdW single point on a slab, with a search for lower electronic states, 2 runs (72 to 81 atoms): 28 to 42 s each on 16 vCPUs (AMD EPYC).", "RPBE single point on a slab, with a search for lower electronic states, 2 runs (72 to 81 atoms): 21 to 51 s each on 16 vCPUs (AMD EPYC, Intel Xeon).", "rev-vdW-DF2 force constants of an adsorbate by finite differences in the DFT code, 2 runs (81 atoms): 353 to 621 s each on 16 vCPUs (AMD EPYC, Intel Xeon)."]}